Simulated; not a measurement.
{"formula": "C20H17ClN2O4", "space_group": "P1", "property": "Bader charges", "method": {"name": "r²SCAN+rVV10, with Bader's analysis of the density", "program": "our DFT code", "known_error": "In our tests on over 100 crystals, our DFT code's and VASP's mean charges of an element differed by 0.01 e in the median, and by about 0.3 e at most, in perchlorates, where our DFT code's match a calculation with all the electrons."}, "notes": ["Sites are numbered by element in the order of the structure's list, and are given only where an element's atoms differ by 0.05 e or more.", "A Bader charge is not an oxidation state: in a salt it's usually smaller, and in an alloy it also counts how the atoms share the space.", "Our own script averages the atoms' charges, and gives any maximum of the density on a bond between two like atoms of a non-metal or metalloid to those atoms.", "The remaining notes are on the crystal's structure and ground state.", "In a crystal of molecules, the gap in r²SCAN+rVV10 was typically 35 to 45% narrower than by G₀W₀ in our tests."], "values": {"mean_charges_e": {"C": 0.09, "H": 0.11, "O": -1.05, "N": -1.34, "Cl": 3.27}, "charges_of_unlike_sites_e": {"C1": -0.04, "C2": -0.03, "C3": -0.04, "C4": 0.0, "C5": 0.34, "C6": -0.03, "C7": 1.08, "C8": -0.04, "C9": -0.04, "C10": -0.04, "C11": -0.05, "C12": 0.36, "C13": 0.4, "C14": -0.04, "C15": 0.01, "C16": -0.04, "C17": -0.04, "C18": 0.01, "C19": -0.02, "C20": -0.04, "H1": 0.09, "H2": 0.1, "H3": 0.08, "H4": 0.08, "H5": 0.06, "H6": 0.08, "H7": 0.1, "H8": 0.06, "H9": 0.55, "H10": 0.07, "H11": 0.04, "H12": 0.11, "H13": 0.07, "H14": 0.12, "H15": 0.05, "H16": 0.11, "H17": 0.08}, "mean_basin_volumes_Å3": {"C": 10.6, "H": 5.9, "O": 17.5, "N": 12.0, "Cl": 5.5}}, "structure": {"cell": {"a": 5.442, "b": 8.933, "c": 9.287, "alpha": 70.06, "beta": 81.19, "gamma": 84.18}, "sites": [["C", "1a", 0, 0, 0], ["C", "1a", 0.0327, 0.3473, 0.5926], ["C", "1a", 0.1155, 0.0985, 0.1924], ["C", "1a", 0.1469, 0.0954, 0.0406], ["C", "1a", 0.2751, 0.445, 0.9745], ["C", "1a", 0.278, 0.5937, 0.1562], ["C", "1a", 0.3416, 0.183, 0.9273], ["C", "1a", 0.3708, 0.6235, 0.2743], ["C", "1a", 0.3881, 0.4728, 0.1007], ["C", "1a", 0.5767, 0.5333, 0.3373], ["C", "1a", 0.5925, 0.3823, 0.1641], ["C", "1a", 0.623, 0.3625, 0.8008], ["C", "1a", 0.669, 0.2328, 0.7465], ["C", "1a", 0.687, 0.4133, 0.2816], ["C", "1a", 0.7781, 0.4896, 0.7501], ["C", "1a", 0.7802, 0.9207, 0.2578], ["C", "1a", 0.8155, 0.9147, 0.1083], ["C", "1a", 0.8745, 0.2224, 0.6411], ["C", "1a", 0.933, 0.0105, 0.3001], ["C", "1a", 0.9845, 0.4788, 0.645], ["H", "1a", 0.0288, 0.9933, 0.8844], ["H", "1a", 0.1122, 0.5743, 0.6032], ["H", "1a", 0.086, 0.4053, 0.0156], ["H", "1a", 0.1982, 0.3429, 0.5124], ["H", "1a", 0.1186, 0.6641, 0.1065], ["H", "1a", 0.2377, 0.1651, 0.2271], ["H", "1a", 0.2619, 0.5566, 0.8783], ["H", "1a", 0.2824, 0.7169, 0.3175], ["H", "1a", 0.4764, 0.0156, 0.8166], ["H", "1a", 0.6497, 0.5563, 0.4296], ["H", "1a", 0.6779, 0.2866, 0.1233], ["H", "1a", 0.6366, 0.8545, 0.3429], ["H", "1a", 0.7005, 0.8415, 0.0764], ["H", "1a", 0.7413, 0.5918, 0.7892], ["H", "1a", 0.8468, 0.3426, 0.3301], ["H", "1a", 0.9124, 0.1195, 0.6036], ["H", "1a", 0.9096, 0.0102, 0.4181], ["O", "1a", 0.0573, 0.8456, 0.6986], ["O", "1a", 0.3666, 0.0229, 0.5437], ["O", "1a", 0.4186, 0.7465, 0.5763], ["O", "1a", 0.4484, 0.8355, 0.7853], ["N", "1a", 0.414, 0.3286, 0.9111], ["N", "1a", 0.4892, 0.1261, 0.8265], ["Cl", "1a", 0.3216, 0.8635, 0.6489]], "relaxed_in": "r²SCAN+rVV10", "starting_structure": "a measured one from the Crystallography Open Database"}, "ground_state": {"method": "r²SCAN+rVV10", "program": "our DFT code", "energy_above_hull_meV_per_atom": 385, "magnetic_order": "none"}, "notes_on_the_results": {"notes": ["The remaining notes are on the crystal's structure and ground state.", "Its volume ends 8% smaller than in the measured structure from which it began. The calculation leaves out thermal and zero-point expansion."]}, "run_times": {"this_property": ["Our DFT code, r²SCAN+rVV10 single point with Bader charges (44 atoms, 112 k-points): 39 s on 16 vCPUs (AMD EPYC)."]}}